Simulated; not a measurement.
{"material": "CuPd(110) on ZrSiO₄(100) (zircon structure)", "family": "metal films on oxides and halides", "design": {"metal": "CuPd(110)", "substrate": "ZrSiO4(100)"}, "interface": "CuPd(110) on ZrSiO₄(100) (zircon structure)", "metal_structure": "caesium chloride", "model": "A clean film on a clean face, at 0 K. It is strained to a common cell with at least six of its atoms to a layer, and never to a smaller one or a multiple of that, even where the two lattices match, so it usually meets the face at many different sites. The work of adhesion is the work to part them, or twice the metal's surface energy if that is less. The contact angle follows from it by the Young–Dupré equation.", "method": "r²SCAN+rVV10 with PAW at 450 eV, in the DFT code. The learned potential PET-MAD searched for the face's reconstruction and the film's placing, and DFT relaxed the lowest that it found, with the ceramic's lower half held and the film's outer layers rigid. There is no dipole correction. Each material's crystal and surface energy, and an insulator's band edges, were calculated once beforehand, and aren't among this design's timed runs.", "check_against_measurements": {"summary": "The work of adhesion was compared with published wetting, mostly read at second hand (Harding 1970, Ogino 1973, Li 1992, Gladkikh 2015, and others). Nearly all is of liquid drops, whose works were divided by 0.78, the median ratio of the liquids' measured tensions to the calculated surface energies. On 46 pairs, changes were 0.73 J/m² off, against 0.84 for predicting none, but changes of substrate alone were no better than predicting none, and Fe, Co and Ni on silica came out about 1 J/m² too low. So the least change is supported only for a change of metal. A single contact angle, fitted to all pairs, does better, at 0.60. Pairs that reacted in the laboratory were left out, though some are allowed here, such as Ti on MgO. The angle was not scored, and the height and the barrier are unchecked. Three pairs that were found later, on Y₂O₃ and BaTiO₃, were missed by 0.4 to 0.6 J/m², and leave those figures nearly as they are. Only 16 of the listed crystals were compared, so the rest are unchecked, as are films of Sb, Bi and compounds.", "properties": {"work of adhesion": {"bar": "missed, with an error in a change of 0.73 J/m² where at most 0.45 was allowed, and 73% of signs right where 80% were needed", "least_change_taken_as_resolved": "0.8 J/m²"}}, "failed": {"a work of adhesion's change between two substrates": "an error in a change of 0.68 J/m², against a bar of 0.45 and 0.60 for predicting no change"}}, "known_limit": "The work to part is the strained film's, while the metal's surface energy is the unstrained one. The contact angle, the cap on the work of adhesion and any interface energy therefore mix the two, and may be biased where the strain changes the film's area by over 5%, as it does in this cell. The size of that bias wasn't calculated.", "warnings": ["The film is perfectly ordered, and none of its elements is let gather at a face. Its contact angle is only formal."], "work_of_adhesion_J_per_m2": 1.01, "work_to_part_J_per_m2": 1.01, "work_to_part_before_sides_relax_J_per_m2": 1.23, "work_to_part_by_PET_MAD_J_per_m2": 0.71, "contact_angle_degrees": 119, "metal_surface_energy_J_per_m2": 1.95, "ceramic_surface_energy_mean_of_both_faces_J_per_m2": 1.28, "first_layer_above_highest_ceramic_atom_angstrom": 1.83, "first_layer_to_nearest_ceramic_atom": {"Cu–O": {"least_angstrom": 1.94, "mean_angstrom": 2.61}, "Cu–Zr": {"least_angstrom": 3.1, "mean_angstrom": 3.53}, "Cu–Si": {"least_angstrom": 3.11, "mean_angstrom": 3.5}, "Pd–O": {"least_angstrom": 2.18, "mean_angstrom": 2.65}, "Pd–Zr": {"least_angstrom": 3.1, "mean_angstrom": 3.49}, "Pd–Si": {"least_angstrom": 3.17, "mean_angstrom": 3.54}}, "in_the_top_angstrom_of_a_cell_of_the_bare_face": "2 O", "area_angstrom2": 79.1, "film_principal_strains": [0.0502, 0.0085], "angle_as_laid_between_film_shortest_in_plane_bond_and_face_shortest_repeat_degrees": 55.8, "k_mesh": [4, 2, 1], "electron_barrier_with_HSE06_edges_eV": 2.28, "ceramic_HSE06_gap_on_its_mesh_eV": 6.51, "barrier_range_over_the_middle_atoms_eV": 0.33, "barrier_definition": "The bulk's HSE06 conduction edge, lined up on the electrostatic potential at the slab's middle atoms, less the slab's r²SCAN+rVV10 Fermi level. The range is the span of those atoms' line-ups. That span is between single sites of a thin, relaxed slab, and isn't the mean's error. In 173 test designs the innermost atoms alone moved the mean by at most about 0.25 eV.", "bulk_HSE06_and_r2SCAN_edges_seconds_on_16_CPUs": 24, "crystals": ["CuPd is indexed in Pm-3m, with a = 2.966 Å, as DFT relaxed it. It started from the Crystallography Open Database's entry 9008813, which PET-MAD relaxed first."], "structure_relaxed_by_PET_MAD": {"cell_angstrom": [[5.982, 0.0, 0.0], [0.0, 13.215, 0.0], [0.0, 0.0, 28.078]], "elements": ["O", "O", "O", "O", "Zr", "Zr", "Si", "Si", "O", "O", "O", "O", "Zr", "Zr", "Si", "Si", "O", "O", "O", "O", "O", "O", "O", "O", "O", "O", "O", "O", "Zr", "Zr", "Si", "Si", "O", "O", "O", "O", "Zr", "Zr", "Si", "Si", "O", "O", "O", "O", "O", "O", "O", "O", "O", "O", "O", "O", "Zr", "Zr", "Si", "Si", "O", "O", "O", "O", "Zr", "Zr", "Si", "Si", "O", "O", "O", "O", "O", "O", "O", "O", "Pd", "Pd", "Pd", "Pd", "Pd", "Pd", "Cu", "Cu", "Cu", "Cu", "Cu", "Cu", "Pd", "Pd", "Pd", "Pd", "Pd", "Pd", "Cu", "Cu", "Cu", "Cu", "Cu", "Cu", "Pd", "Pd", "Pd", "Pd", "Pd", "Pd", "Cu", "Cu", "Cu", "Cu", "Cu", "Cu", "Pd", "Pd", "Pd", "Pd", "Pd", "Pd", "Cu", "Cu", "Cu", "Cu", "Cu", "Cu"], "positions_angstrom": [[2.499, 1.65, 5.501], [2.499, 8.258, 5.501], [3.483, 4.954, 5.5], [3.483, 11.562, 5.5], [5.163, 4.954, 6.722], [5.163, 11.561, 6.722], [3.704, 1.65, 6.563], [3.704, 8.258, 6.563], [4.842, 2.841, 6.546], [4.842, 9.449, 6.546], [4.843, 0.46, 6.547], [4.843, 7.068, 6.547], [0.819, 1.65, 6.723], [0.819, 8.258, 6.723], [2.278, 4.953, 6.563], [2.278, 11.56, 6.563], [1.141, 6.144, 6.547], [1.141, 12.751, 6.547], [1.14, 3.763, 6.546], [1.14, 10.371, 6.546], [2.723, 1.651, 7.91], [2.723, 8.258, 7.91], [3.261, 4.954, 7.909], [3.261, 11.562, 7.909], [5.646, 4.955, 8.768], [5.646, 11.562, 8.768], [0.336, 1.653, 8.768], [0.336, 8.26, 8.768], [2.243, 1.652, 9.986], [2.243, 8.259, 9.986], [0.748, 4.956, 9.986], [0.748, 11.563, 9.986], [1.818, 6.174, 9.986], [1.818, 12.781, 9.986], [1.818, 3.737, 9.986], [1.818, 10.345, 9.986], [3.739, 4.956, 9.986], [3.739, 11.563, 9.986], [5.235, 1.652, 9.986], [5.235, 8.259, 9.986], [4.164, 2.87, 9.986], [4.164, 9.478, 9.986], [4.164, 0.434, 9.986], [4.164, 7.041, 9.986], [5.667, 4.958, 11.225], [5.667, 11.564, 11.231], [0.318, 1.646, 11.228], [0.317, 8.267, 11.229], [2.676, 1.63, 12.094], [2.676, 8.282, 12.094], [3.295, 4.959, 12.07], [3.304, 11.564, 12.082], [5.226, 4.956, 13.28], [5.215, 11.564, 13.284], [3.727, 1.661, 13.342], [3.727, 8.251, 13.34], [4.835, 2.856, 13.31], [4.816, 9.469, 13.384], [4.818, 0.446, 13.383], [4.838, 7.059, 13.311], [0.76, 1.66, 13.285], [0.76, 8.253, 13.283], [2.263, 4.956, 13.333], [2.246, 11.563, 13.323], [1.161, 6.161, 13.351], [1.155, 12.773, 13.341], [1.16, 3.752, 13.346], [1.155, 10.353, 13.343], [2.609, 1.741, 14.514], [2.609, 8.175, 14.514], [3.416, 4.955, 14.46], [3.372, 11.568, 14.483], [7.365, 13.818, 16.35], [7.372, 9.368, 16.356], [7.394, 18.196, 16.372], [4.556, 13.746, 16.355], [4.56, 9.438, 16.348], [4.535, 18.198, 16.353], [5.925, 15.996, 16.296], [6.017, 11.595, 16.338], [5.924, 7.196, 16.306], [8.984, 15.948, 16.302], [8.888, 11.597, 16.363], [8.991, 7.245, 16.306], [7.456, 15.95, 18.389], [7.484, 11.53, 18.427], [7.462, 7.125, 18.389], [4.455, 15.936, 18.404], [4.468, 11.538, 18.407], [4.451, 7.127, 18.408], [5.973, 13.723, 18.426], [5.964, 9.329, 18.426], [5.941, 18.14, 18.41], [8.96, 13.736, 18.375], [8.969, 9.325, 18.374], [8.948, 18.131, 18.389], [7.461, 13.764, 20.481], [7.461, 9.359, 20.481], [7.461, 18.169, 20.481], [4.47, 13.764, 20.481], [4.47, 9.359, 20.481], [4.47, 18.169, 20.481], [5.965, 15.967, 20.481], [5.965, 11.562, 20.481], [5.965, 7.157, 20.481], [8.956, 15.967, 20.481], [8.956, 11.562, 20.481], [8.956, 7.157, 20.481], [7.461, 15.967, 22.578], [7.461, 11.562, 22.578], [7.461, 7.157, 22.578], [4.47, 15.967, 22.578], [4.47, 11.562, 22.578], [4.47, 7.157, 22.578], [5.965, 13.764, 22.578], [5.965, 9.359, 22.578], [5.965, 18.169, 22.578], [8.956, 13.764, 22.578], [8.956, 9.359, 22.578], [8.956, 18.169, 22.578]]}, "structure_relaxed_by_DFT": {"cell_angstrom": [[5.982, 0.0, 0.0], [0.0, 13.215, 0.0], [0.0, 0.0, 28.078]], "elements": ["O", "O", "O", "O", "Zr", "Zr", "Si", "Si", "O", "O", "O", "O", "Zr", "Zr", "Si", "Si", "O", "O", "O", "O", "O", "O", "O", "O", "O", "O", "O", "O", "Zr", "Zr", "Si", "Si", "O", "O", "O", "O", "Zr", "Zr", "Si", "Si", "O", "O", "O", "O", "O", "O", "O", "O", "O", "O", "O", "O", "Zr", "Zr", "Si", "Si", "O", "O", "O", "O", "Zr", "Zr", "Si", "Si", "O", "O", "O", "O", "O", "O", "O", "O", "Pd", "Pd", "Pd", "Pd", "Pd", "Pd", "Cu", "Cu", "Cu", "Cu", "Cu", "Cu", "Pd", "Pd", "Pd", "Pd", "Pd", "Pd", "Cu", "Cu", "Cu", "Cu", "Cu", "Cu", "Pd", "Pd", "Pd", "Pd", "Pd", "Pd", "Cu", "Cu", "Cu", "Cu", "Cu", "Cu", "Pd", "Pd", "Pd", "Pd", "Pd", "Pd", "Cu", "Cu", "Cu", "Cu", "Cu", "Cu"], "positions_angstrom": [[2.499, 1.65, 5.501], [2.499, 8.258, 5.501], [3.483, 4.954, 5.5], [3.483, 11.562, 5.5], [5.163, 4.954, 6.722], [5.163, 11.561, 6.722], [3.704, 1.65, 6.563], [3.704, 8.258, 6.563], [4.842, 2.841, 6.546], [4.842, 9.449, 6.546], [4.843, 0.46, 6.547], [4.843, 7.068, 6.547], [0.819, 1.65, 6.723], [0.819, 8.258, 6.723], [2.278, 4.953, 6.563], [2.278, 11.56, 6.563], [1.141, 6.144, 6.547], [1.141, 12.751, 6.547], [1.14, 3.763, 6.546], [1.14, 10.371, 6.546], [2.723, 1.651, 7.91], [2.723, 8.258, 7.91], [3.261, 4.954, 7.909], [3.261, 11.562, 7.909], [5.646, 4.955, 8.768], [5.646, 11.562, 8.768], [0.336, 1.653, 8.768], [0.336, 8.26, 8.768], [2.243, 1.652, 9.986], [2.243, 8.259, 9.986], [0.748, 4.956, 9.986], [0.748, 11.563, 9.986], [1.818, 6.174, 9.986], [1.818, 12.781, 9.986], [1.818, 3.737, 9.986], [1.818, 10.345, 9.986], [3.739, 4.956, 9.986], [3.739, 11.563, 9.986], [5.235, 1.652, 9.986], [5.235, 8.259, 9.986], [4.164, 2.87, 9.986], [4.164, 9.478, 9.986], [4.164, 0.434, 9.986], [4.164, 7.041, 9.986], [5.654, 4.956, 11.203], [5.657, 11.563, 11.212], [0.327, 1.644, 11.21], [0.327, 8.267, 11.21], [2.685, 1.634, 12.063], [2.685, 8.277, 12.063], [3.29, 4.956, 12.036], [3.304, 11.563, 12.048], [5.213, 4.956, 13.273], [5.21, 11.563, 13.296], [3.734, 1.665, 13.312], [3.734, 8.247, 13.311], [4.844, 2.856, 13.284], [4.816, 9.467, 13.353], [4.816, 0.445, 13.353], [4.844, 7.056, 13.283], [0.77, 1.661, 13.292], [0.771, 8.25, 13.292], [2.255, 4.956, 13.298], [2.243, 11.563, 13.286], [1.157, 6.16, 13.305], [1.157, 12.777, 13.298], [1.157, 3.751, 13.305], [1.157, 10.35, 13.298], [2.604, 1.752, 14.471], [2.604, 8.16, 14.47], [3.42, 4.956, 14.414], [3.37, 11.564, 14.441], [7.35, 13.773, 16.293], [7.348, 9.36, 16.292], [7.387, 18.173, 16.351], [4.543, 13.72, 16.326], [4.543, 9.412, 16.325], [4.518, 18.173, 16.298], [5.925, 15.968, 16.283], [5.998, 11.567, 16.294], [5.925, 7.165, 16.284], [8.962, 15.896, 16.273], [8.897, 11.567, 16.326], [8.961, 7.24, 16.275], [7.458, 15.968, 18.336], [7.464, 11.557, 18.363], [7.458, 7.147, 18.338], [4.435, 15.957, 18.346], [4.448, 11.558, 18.353], [4.435, 7.157, 18.346], [5.961, 13.759, 18.371], [5.96, 9.356, 18.371], [5.92, 18.165, 18.357], [8.938, 13.758, 18.316], [8.939, 9.355, 18.315], [8.95, 18.163, 18.337], [7.446, 13.762, 20.4], [7.446, 9.357, 20.4], [7.446, 18.166, 20.4], [4.455, 13.762, 20.4], [4.455, 9.357, 20.4], [4.455, 18.166, 20.4], [5.95, 15.964, 20.4], [5.95, 11.559, 20.4], [5.95, 7.154, 20.4], [8.942, 15.964, 20.4], [8.942, 11.559, 20.4], [8.942, 7.154, 20.4], [7.446, 15.964, 22.497], [7.446, 11.559, 22.497], [7.446, 7.154, 22.497], [4.455, 15.964, 22.497], [4.455, 11.559, 22.497], [4.455, 7.154, 22.497], [5.95, 13.762, 22.497], [5.95, 9.357, 22.497], [5.95, 18.166, 22.497], [8.942, 13.762, 22.497], [8.942, 9.357, 22.497], [8.942, 18.166, 22.497]]}, "run_times": ["search of a film's placings with PET-MAD (120 atoms): 85 s on 16 vCPUs (AMD EPYC).", "r²SCAN+rVV10 relaxation of a slab, 5 runs (48 to 120 atoms): 43 to 434 s each on 16 vCPUs (AMD EPYC, Intel Xeon).", "r²SCAN+rVV10 levels of a slab (120 atoms): 90 s on 16 vCPUs (AMD EPYC)."]}